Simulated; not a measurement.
{"formula": "SrAg2Sn2", "space_group": "I4/mmm", "property": "vacancy", "of": {"defect": "Ag vacancy", "charge": 0}, "method": {"name": "r²SCAN supercell, relaxed in a fixed cell", "program": "dft", "known_error": "In 25 pure metals the vacancy's energy was 0.3 eV from the measured one on average and up to 1.1 eV off; no alloy or metallic compound was checked, and of magnetic compounds only two oxides, whose O vacancies were 0.3 and 0.9 eV too high."}, "notes": ["It is in a supercell of 50 atoms that repeats every 10.5 Å.", "In the compound the chemical potential of Ag is at most its element's, and wherever it is lower, the vacancy costs less by as much.", "The values leave out spin–orbit coupling."], "caution": "Some of these results are doubtful; see the notes after them.", "values": {"formation_energy_with_its_atom_put_in_its_element_eV": 0.64, "the_same_with_no_atom_moved_eV": 0.84, "element_as": "fcc Ag (space group Fm-3m)", "change_of_net_moment_muB": 0.0}, "structure": {"cell": {"a": 4.697, "c": 11.631}, "sites": [["Sr", "2a", 0, 0, 0], ["Ag", "4d", 0, 0.5, 0.25], ["Sn", "4e", 0, 0, 0.3787]], "relaxed_in": "r²SCAN", "starting_structure": "a measured one from the Crystallography Open Database"}, "ground_state": {"method": "r²SCAN", "program": "dft", "energy_above_hull_meV_per_atom": 0, "magnetic_order": "none"}, "notes_on_the_results": {"notes": ["Relaxing moves the nearest atoms: 4 Sn by 0.30 Å inwards on average; 4 Ag by 0.05 Å outwards.", "One Ag lies 7.4 Å away, about as far as the supercell reaches, yet its bond to one Ag, which is 4.7 Å from the defect, goes from 3.32 to 3.52 Å. So the distortion may be that of the defect and its copies together, and a lone one's may differ. A learned potential (PET-OMat) gave DFT its first guess, and found no other low minimum by pushing the atoms around this vacancy. From the undistorted crystal, DFT reached the same energy."]}, "run_times": {"this_property": ["The learned potential PET-OMat, relaxations of a supercell with a vacancy (49 atoms, 1 defect position): 37 s on 16 vCPUs (AMD EPYC).", "r²SCAN relaxation in a fixed cell, 3 runs (12 k-points, 5 steps): from 60 s to 73 s (both of those: 49 atoms) on 16 vCPUs (AMD EPYC), summing to 3.3 min.", "r²SCAN single point, 8 runs: from 31 s (5 atoms, 1,200 k-points) to 5.2 min (50 atoms, 120 k-points) on 16 vCPUs (AMD EPYC), summing to 15 min.", "r²SCAN single point (5 atoms, 120 k-points): 17 s on 4 vCPUs (AMD EPYC).", "Together these used 5.1 vCPU-hours.", "Its runs, timed or not, include those on the perfect crystal, but not any shared ones behind its element's energy."]}}